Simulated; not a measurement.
{"formula": "AlCrAsO6", "space_group": "P-31c", "property": "optical response and colour of a metal", "method": {"name": "r²SCAN+U (U = 1 eV on Cr)", "program": "dft", "known_error": "In our tests on 21 metals, its reflectance near 633 nm missed the measured one by 4 percentage points in the median, but by 19 to 28 in copper, TiN and AuAl₂, and in an earlier test by 38 in VN."}, "notes": ["The spectrum is that of independent particles, without local fields or spin–orbit coupling. The free electrons' damping isn't calculated, but taken as 0.1 eV. The transitions between bands are smeared by 0.1 eV, and their lifetimes, which would smooth peaks and dips, are left out.", "A reflectance is a flat surface's at normal incidence, and the colour is that of its mirror reflection in daylight. They and ε are means over polarisations. The film is free-standing and has that mean ε, and the sunlight is AM1.5G. The sphere is far smaller than the wavelength, and a value for a range is a mean over photon energy. The dip is the lowest clear local minimum from 390 to 750 nm, and its place is only rough.", "These are the figures of the magnetic order that is given, and can change much with that order. The plasma energy and colour can be far off if the moments are false.", "The lowest plasmon is taken as the first energy at which ε₁ rises through zero with an ε₂ under 2, or under 5 if that zero is sharp. The strongest peak of energy loss can lie far higher.", "The remaining notes are on the crystal's structure and ground state.", "r²SCAN+U can choose the wrong magnetic order, or give one to a crystal that really has none."], "caution": "The crystal's structure or ground state is in some doubt; see the notes after the results.", "structure": {"cell": {"a": 4.753, "c": 8.381}, "sites": [["Al", "2c", "1/3", "2/3", 0.25], ["Cr", "2b", 0, 0, 0], ["As", "2d", "2/3", "1/3", 0.25], ["O", "12i", 0.0081, 0.3466, 0.6314]], "relaxed_in": "r²SCAN+U (U = 1 eV on Cr)", "starting_structure": "a calculated one from the Alexandria database"}, "values": {"unscreened_plasma_energy_of_free_electrons_eV": 1.66, "least_unscreened_plasma_energy_over_polarisations_eV": 1.2, "polarisation_of_plasmon_and_onset": "along c", "lowest_plasmon_eV": 1.55, "interband_onset_eV": null, "width_of_clear_window_above_plasmon_eV": 2.38, "reflectance_percent": {"450 nm": 11, "550 nm": 8, "633 nm": 9, "650 nm": 10}, "permittivity_at_633_nm": {"ε1": 2.9, "ε2": 1.4}, "dip_in_reflectance": {"wavelength_nm": 550, "reflectance_percent": 8}, "interband_ε2": {"0.5 eV": 13, "0.75 eV": 4.1, "1 eV": 1.9, "1.25 eV": 1.3, "1.5 eV": 0.97, "2 eV": 1.3, "3 eV": 0.57, "5 eV": 3.1}, "colour_CIELAB": {"L*": 35, "a*": 6, "b*": -8, "C*": 10}, "sunlight_absorbed_by_an_opaque_piece_percent": 80, "daylight_through_a_10_nm_film_percent": 90, "width_of_hyperbolic_range_eV": 0.19, "absorption_of_a_small_sphere_in_water_um2_per_um3": {"400 to 700 nm": 3.9, "700 to 1350 nm": 13}, "mean_interband_ε2_from_800_to_2500_nm": 3.3}, "ground_state": {"method": "r²SCAN+U", "program": "dft", "energy_above_hull_meV_per_atom": 98, "magnetic_order": "ferromagnetic"}, "notes_on_the_results": {"notes": ["The free electrons' plasma energy is 1.66 eV (1.2 across c and 2.3 along c). The plasmon is given for light polarised along c, where the crystal conducts best. With the transitions between bands, the lowest plasmon lies at 1.55 eV, where that polarisation's ε₁ rises through zero and ε₂, with the free electrons' part, is 1.1. By axis, the lowest plasmons are: none under 8 eV (a zero at 0.93 eV is too damped) across c and 1.55 eV along c.", "Up to 8 eV, the mean ε₂ of the transitions between bands has local peaks of 1.4 at 1.9 eV and 5.1 at 6.0 eV. For light polarised along c, the ε₂ of the transitions between bands is already over 1 at 0.3 eV, the lowest energy that is looked at, so no onset is given. But it falls under 1 higher up. Counting only energies below 5 eV, it stays there longest from 1.50 eV, and that stretch ends at 3.93 eV. It stays under 1 from the plasmon up to 3.93 eV, which is a clear window of 2.38 eV.", "At 633 nm, depending on the polarisation, it reflects 12% across c and 4% along c, a contrast of 8 points.", "Between 0.5 and 5 eV, a small sphere of it in water absorbs with its most prominent peak at 1.18 eV, where its cross-section for each volume is 25 μm² per μm³ and ε is −3.2 + 2.0i for the polarisation that absorbs most. The sphere's plasmon needs ε₁ near −3.5 and a small ε₂.", "From 1.15 eV to 1.34 eV the crystal is hyperbolic: ε₁ is negative for one polarisation and positive for another, and in both larger in size than ε₂. The loss matters least at 1.23 eV, where ε is 2.0 + 1.4i across c and −2.6 + 1.8i along c. Its lower end is set by the positive ε₁, and just beyond it ε is 1.6 + 1.6i across c. Its upper end is set by the negative ε₁, and just beyond it ε is −1.4 + 1.5i along c.", "The remaining notes are on the crystal's structure and ground state.", "The Cr ions lie on a symmetry axis and, by a rough count from the net moment, may have their d level partly filled, and no run started from a Jahn–Teller distortion that alternates from ion to ion. So r²SCAN+U could have missed a gap that needs such a distortion, or an order of the orbitals or charges.", "The crystal comes out as a metal with its U, which suits insulators: a U favours moments, and an order of charges or orbitals that would open a gap can be missed."]}, "run_times": {"this_property": ["r²SCAN+U single point with independent-particle optics (18 atoms, 768 k-points, 68 empty bands, k·p interpolation between the k-points, spin-polarised): 38 min on 16 vCPUs (AMD EPYC)."]}}